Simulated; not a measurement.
{"film": "amorphous Ga–Zn oxide (Ga:Zn = 5:1)", "defect": "one added H", "method": "Plane-wave PAW DFT in VASP 6.6.1, with the potentials In_d, Ga_d_GW, Zn, O and H, at 450 eV, in a periodic amorphous cell of about 72 metal atoms, made self-consistent at the one k-point (¼, ¼, ¼). Each run begins with a rough one in PBEsol, which in a charged cell gives a BRMIX warning, as it starts from neutral atoms. Every run is a single point at a structure that r²SCAN relaxed in our DFT code, in a cell that a learned potential had quenched. A defect's structure is a minimum from a search about one site. It needn't be the lowest there, nor its charge the stable one. The cell has one defect for about 100 O, and a uniform background cancels any charge. Its O are matched to the perfect film's by the least movement, which also names any vacant site, and a distance from the defect is from the nearest of that site and its H. r²SCAN and LAK are meta-GGAs, and HSE06 is a screened hybrid. A shift is a core electron's binding energy, as XPS sees it, less its element's mean in the perfect cell. An initial-state shift has no hole, and is that of the depth of r²SCAN's 1s level, for the metals too. A shift with the hole comes from the cost in total energy of taking an electron from one atom's O 1s, In 3d, Ga 2p or Zn 2p shell and out of the cell, while the valence electrons relax, without spin, and the atoms and the other core electrons are held. That cost less the 1s level's depth is set against its mean over eight O, or two atoms of that metal, drawn at random from the perfect cell, and the difference is added to the initial-state shift. A defect's cell is aligned with the perfect one on the levels of the half of the atoms that lie furthest from the defect. The atoms described are any hydroxyl's O, the nearest metal to any H on metal and, where electrons are trapped, the nearby metal or pair of metals whose spheres gain most s electrons in r²SCAN. Beside an H, those must also match the metals that hold the electrons in our DFT code. If that leaves no O or no metal, the most changed one is added, which is that within 4 Å whose 1s level the defect moves most, up or down. In, Ga and Zn count as bonded to O within 2.65, 2.35 and 2.5 Å, and to H within 2.45, 2.2 and 2.25, and H to O within 1.3.", "film's_making": "The film is modelled by 8 cubic, periodic and stoichiometric cells of 174 atoms, with no surface and no hydrogen of their own. A learned potential cooled each from a melt, at 10 K/ps from 1,900 to 700 K, at no pressure. r²SCAN relaxed the cells to zero pressure, though a cube keeps a shear stress of about 1 GPa, and aged them: it put a vacancy (neutral, and +2) or a proton at each O, or a hydride beside each metal atom, relaxed, undid that and relaxed again, and kept any form that was over 0.04 eV lower with no O–O or metal–metal bond. A wider search can still find lower ones. A sputtered or ALD film isn't made so, and its structure may differ.", "known_errors": "An initial-state shift can have the wrong sign beside a defect: in our first 450 or so defects, r²SCAN's hole added 0.4 to 1.0 eV at a hydroxyl, and took 0.3 to 1.0 eV from a metal with trapped electrons, 0.2 ± 0.1 from a hydride's metal and 0.1 ± 0.2 from an O beside a vacancy. Beside a charged defect that was alone, with no free carriers, the shifts would be roughly 0.2 eV higher for each positive charge and lower for each negative one, which can be 100% of them, and that isn't added. The few drawn atoms leave the zero of the shifts with a hole unsure by about 0.04 eV, or 8% of a shift of 0.5 eV. In five defects' cells, a cutoff of 600 eV or four k-points moved r²SCAN's shifts by at most 0.01 eV, or 2% of their mean size. Between gases, such shifts were within about 5% of those of PySCF with all electrons, though each metal had only two or three gases. No larger cell was tried, and no second code has repeated a film.", "lab_check": "Against hydroxyls' measured O 1s shifts in eight crystalline hydroxides and oxyhydroxides, r²SCAN's were 14% (0.16 eV) off on average, mostly too small, which passes our bar of 25%. LAK's and HSE06's were 12% off. In amorphous InGaZnO₄, ZnGa₂O₄ and ZnAl₂O₄, seven separations of O 1s from a metal's line, less the same in that metal's own oxide, were 92% (0.23 eV) off in r²SCAN, which misses that bar, though the sources themselves scatter by 0.1 to 0.3 eV. The shifts of metal–metal bonds in GaSe and InSe had the right sign and were 33% too small, but are too few for a test. No shift at a vacancy or a hydride was checked.", "series": "XPS shifts: added H atoms in amorphous Ga–Zn oxide (Ga:Zn = 5:1)", "cell": {"name": "cell 7, site 167", "atoms_with_no_defect": "Ga60 Zn12 O102", "side_Å": 12.86, "film's_density_g/cm³": 5.2}, "charge": "+1", "hydrogen_is": "a hydroxyl", "atoms_within_4_Å_of_the_defect_or_described_below,_by_their_numbers_in_this_cell,_xyz_in_Å": "H 174: 0.00 0.00 0.00; O 143: -0.31 -0.52 -0.75; O 163: 1.78 -0.63 1.51; Ga 42: 1.09 -1.14 -1.88; Ga 25: -2.13 -0.26 -1.24; O 118: -1.17 -1.16 1.94; O 89: 1.84 1.89 -0.19; O 169: -2.49 1.23 -0.26; Ga 27: 0.53 -1.88 2.02; O 80: 2.73 -0.88 -1.11; Zn 60: -2.53 0.60 1.68; Zn 71: 2.35 1.33 1.81; Ga 10: 3.18 0.89 -0.86; O 77: 0.89 -0.10 -3.39; O 170: 0.52 -2.83 -2.05; O 160: -1.81 0.28 -3.06; O 138: 0.80 -3.37 0.94; Zn 68: -0.48 -3.66 -0.51; Ga 57: 3.40 -1.30 0.82; Ga 49: -0.45 1.56 -3.37; Ga 58: -2.53 -2.32 1.53; O 117: 1.06 2.55 2.56; O 95: -1.78 2.36 2.33; O 167: -3.58 -0.95 0.93; Ga 19: 1.49 3.47 -1.09; O 87: -2.26 -3.23 -0.04", "atoms": [{"line": "O 1s of atom 143", "is": "a hydroxyl's O", "neighbours_(and_how_many_O_each_metal_has)": "Ga at 1.90 Å (4 O), Ga at 1.90 Å (4 O); H at 0.969 Å", "from_the_defect_Å": 0.97, "in_the_perfect_film": "Ga at 1.81 Å (4 O), Ga at 1.83 Å (4 O), Zn at 2.27 Å (5 O)", "moved_from_there_Å": 0.47, "initial-state_shift_in_r²SCAN_eV": 1.4, "of_which_the_change_from_the_perfect_film_eV": 1.91, "shift_with_the_hole_eV": {"r²SCAN": 2.09, "LAK": 2.24, "HSE06": 2.14}}, {"line": "Ga 2p of atom 25", "is": "the most changed metal within 4 Å", "neighbours": "O at 1.81, 1.83, 1.90 and 1.93 Å; nearest metal Ga at 2.74 Å", "from_the_defect_Å": 2.48, "in_the_perfect_film": "O at 1.81, 1.84, 1.86 and 1.95 Å; nearest metal Ga at 2.75 Å", "moved_from_there_Å": 0.15, "initial-state_shift_in_r²SCAN_eV": 0.54, "of_which_the_change_from_the_perfect_film_eV": 0.67, "shift_with_the_hole_eV": {"r²SCAN": 0.64, "LAK": 0.63, "HSE06": 0.67}}], "other_atoms_within_4_Å": {"columns": "the atom (and its neighbours), its distance from the defect in Å, its initial-state shift in r²SCAN, and the change in that from the perfect film, in eV", "rows": ["O 163 (Ga2Zn) 2.42 -0.23 0.17", "Ga 42 (4 O) 2.46 0.19 0.50", "O 118 (Ga2Zn) 2.55 -0.19 0.10", "O 89 (Ga2Zn) 2.65 -0.26 0.09", "O 169 (Ga2Zn) 2.79 0.25 0.24", "Ga 27 (4 O) 2.81 -0.27 0.08", "O 80 (Ga3) 3.08 0.42 0.18", "Zn 60 (5 O) 3.09 0.11 0.17", "Zn 71 (5 O) 3.25 -0.01 0.15", "Ga 10 (4 O) 3.42 0.16 0.10", "O 77 (Ga3) 3.50 0.33 0.08", "O 170 (Ga2Zn) 3.53 0.00 0.43", "O 160 (Ga3) 3.56 0.28 0.16", "O 138 (Ga2Zn) 3.59 0.07 0.16", "Zn 68 (4 O, was 5 O) 3.73 0.15 0.24", "Ga 57 (5 O) 3.73 0.21 0.10", "Ga 49 (5 O) 3.74 0.47 0.09", "Ga 58 (4 O) 3.76 -0.12 0.07", "O 117 (Ga2Zn) 3.76 -0.06 0.04", "O 95 (Ga2Zn) 3.77 0.09 0.05", "O 167 (Ga2Zn) 3.82 -0.26 0.20", "Ga 19 (5 O) 3.93 -0.08 0.04", "O 87 (Ga2Zn) 3.94 -0.02 0.14"]}, "initial-state_shifts_in_r²SCAN_of_the_cell's_101_O_other_than_a_hydroxyl's": {"mean_change_from_the_perfect_film_of_the_13_within_4_Å_eV": 0.16, "greatest_eV": {"here": 0.88, "at_the_same_sites_in_the_perfect_film": 0.88}, "number_over_+0.8_eV": {"here": 3, "at_the_same_sites_in_the_perfect_film": 3}}, "rough_addition_to_the_shifts_beside_the_defect_if_it_were_alone,_with_no_background_or_free_carriers,_as_a_point_charge_in_the_film's_calculated_static_permittivity_eV": 0.24, "mean_seconds_for_one_hole_on_16_vCPUs,_with_the_last_two_starting_from_r²SCAN's_orbitals": {"the start in PBEsol": 382, "r²SCAN": 322, "LAK": 330, "HSE06": 3345}, "run_times": ["r²SCAN ground state, with core levels and field gradients, in VASP, 2 runs (174 to 175 atoms): 584 to 826 s each on 16 vCPUs (AMD EPYC).", "single points with a core hole in r²SCAN, then LAK, then HSE06, in VASP, 2 runs (175 atoms): 3,183 to 5,577 s each on 16 vCPUs (AMD EPYC, Intel Xeon).", "LAK ground state, with core levels and field gradients, in VASP (175 atoms): 452 s on 16 vCPUs (Intel Xeon).", "HSE06 ground state, with core levels and field gradients, in VASP (175 atoms): 4,330 s on 16 vCPUs (Intel Xeon)."]}